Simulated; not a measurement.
{"formula": "Li2SnF6", "space_group": "P-31m", "property": "spin–orbit splittings at the band edges", "method": {"name": "r²SCAN with spin–orbit coupling", "program": "dft", "known_error": "In our tests on 11 semiconductors with no atom heavier than tellurium, r²SCAN's split-off energies were typically 5% under the measured ones (in Carrier and Wei, arXiv:cond-mat/0403409), while its gaps are usually too narrow, and its spin splittings have had only one test against measurement (Sakano et al., arXiv:1205.3005)."}, "notes": ["The bands, and so the gap, were made self-consistent with spin–orbit coupling, with no atom moved.", "The crystal has an inversion, which with time reversal keeps every level twofold, so no band's spins are split.", "The remaining notes are on the crystal's structure and ground state.", "The gap of a halide in r²SCAN is typically 25 to 35% too narrow, by our tests."], "caution": "The crystal's structure or ground state is in some doubt; see the notes after the results.", "structure": {"cell": {"a": 4.924, "c": 4.554}, "sites": [["Li", "2c", "1/3", "2/3", 0], ["Sn", "1b", 0, 0, 0.5], ["F", "6k", 0.3269, 0, 0.2466]], "relaxed_in": "r²SCAN", "starting_structure": "a calculated one from the Materials Project"}, "values": {"r²SCAN_gap_without_the_coupling_eV": 6.32, "r²SCAN_gap_with_the_coupling_eV": 6.33, "valence_top_at": "M", "conduction_bottom_at": "Γ", "valence_spin_splitting_meV": 0, "valence_spin_splitting_coefficient_α_eV_Å": 0, "conduction_spin_splitting_meV": 0, "conduction_spin_splitting_coefficient_α_eV_Å": 0}, "ground_state": {"method": "r²SCAN", "program": "dft", "energy_above_hull_meV_per_atom": 0, "magnetic_order": "none"}, "notes_on_the_results": {"notes": ["Without the coupling, neither edge is a threefold level that lies clear of the other bands, so no split-off energy is given.", "The remaining notes are on the crystal's structure and ground state.", "Learned potentials relaxed some other structures of this formula and put them higher, and DFT didn't calculate them, so one may still be lower."]}, "run_times": {"this_property": ["r²SCAN+SOC single point with band energies (9 atoms, 5×5×5 k-mesh, with a search for the band edges over many further k-points): 7 s on 16 vCPUs (Intel Xeon)."]}}